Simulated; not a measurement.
{"film": "amorphous In–W–Zn oxide (In:W:Zn = 3:1:2)", "defect": "an oxygen vacancy", "series": "Oxygen vacancies in amorphous In–W–Zn oxide (In:W:Zn = 3:1:2), from site to site", "method": "Plane-wave PAW DFT in our DFT code, at the one k-point (¼, ¼, ¼) and at the film's own fixed lattice. r²SCAN found the structures, with the middle of a smooth cutoff at 330 eV in the searches and then at 540 eV. HSE06, DD-PBE0 and HISS are single points at those structures, at 510 eV. DD-PBE0 has 1/ε∞ = 0.254 of exact exchange, by the film's calculated ε∞, and HISS is a double range-separated hybrid. An even number of electrons was relaxed without spin, and then tested for a lower magnetic state in r²SCAN, but in the hybrids' single points only at saddles with a narrow gap, and where W has about a fifth or more of r²SCAN's highest filled level. \"HSE06, relaxed\" is no single point, but has each structure converged again in HSE06. At each charge DFT relaxed starting structures about the site, and for a full shell that stayed there a learned potential proposed more. The lowest form at the site was taken, which needn't be the lowest in the cell. Where hops were searched, it then settled, step by step, into any lower minimum that it reaches with its electrons kept, either over less than 0.2 eV or, if that minimum is no hop away, by a way no higher than its lowest hop. Values are for the settled form unless they say otherwise. No search was made for single electrons on one or two W ions, which r²SCAN may not hold. A vacancy lies at that O site of the perfect film which is left over when all O are matched to those by the least movement, so it can move while trapped electrons stay on some of the same metals. An ionised one often settles at another site, and its main level then includes that move. Annealing, which wasn't done, would let an ionised one find lower sites and the glass close up further about it, and so raise its levels. Where no other start held two electrons, some moved metals or an O by 1 to 3 Å to make room for them, and how fast such a form arises is unknown. A formation energy has the Fermi level at the conduction edge, counts O from ½O₂ and H from ½H₂ at rest, and has Kumagai and Oba's correction for a charge's images. A level (q/q′) is the Fermi level at which those charges tie. Levels are counted from the same method's conduction edge in the perfect cell, with its atoms at rest, so a negative one is in the gap and a positive one in the band. That edge is at Γ, from a 2×2×2 mesh. Electrons that spread over more than a quarter of the atoms are the band's, and give no value. Atoms' shares and charges, lengths and harmonic wavenumbers are r²SCAN's. A free energy adds the ideal gas and three modes for each atom that comes or goes, and no other change in the film's vibrations or edges. To see whether the glass itself had relaxed, each full shell's form was undone, with any missing O put back in the best of up to 25 holes. A form one hop away wasn't, and may include such a gain. It's the end of one of the lowest few hops, and others may end lower. A metal counts as bonded to O and to H within 2.65 and 2.45 Å for In, 2.55 and 2.25 Å for W and 2.5 and 2.25 Å for Zn. A bond to O is broken or made if it passes that by 0.15 Å on both sides. Coordinates are in Å from the O, the vacant site, the H or the middle of two H.", "film's_making": "The film is modelled by 6 cubic and periodic cells of 155 atoms, with no surface and no hydrogen of their own. They're fully oxidised (In at +3, W at +6, Zn at +2), so no cation dopes them, and they have no carriers. A learned potential cooled each from a melt, at 30 K/ps from 1,900 to 700 K, at no pressure. Its cations began mixed at random, and cells so small can't show whether they would separate. r²SCAN relaxed the cells to zero pressure, though a cube keeps a shear stress, mostly of 1 to 2 GPa, and aged them: it put a vacancy (neutral, and +2) or a proton at each O, or a hydride beside each metal atom, relaxed, undid that and relaxed again, and kept forms that were over 0.04 eV lower with no O–O or metal–metal bond. A wider search can still find lower ones. A sputtered or ALD film isn't made so, and its structure may differ.", "known_errors": "A random sample of defects was repeated, across some tens of amorphous oxides of In or Sn with various other cations. At the same structures, 34 r²SCAN levels differed in VASP by 0.03 eV, and 70 formation energies by 0.05 (root mean squares; 2 and 4% of the gap). From each method's conduction edge, 136 levels lay on average 0.53 eV higher in r²SCAN than in the RPA with G₀W₀'s edge, and 0.38 higher in HSE06 (20 and 14% of G₀W₀'s gap). DD-PBE0's and HISS's differed from the RPA's by 2 and 4% of it (root mean squares), though their gaps are 19 and 23% wider. None of those was a one-electron level, or that of a hydroxyl's own search. The following tests are of the same methods in amorphous In–Ga–Zn oxides, and not in this film. At 34 sites r²SCAN's search was repeated with twice the effort and another seed. Of their 60 forms, 49 kept their energy within 0.05 eV. Seven came out lower, by up to 0.4 eV (about 30% of r²SCAN's gap), and four higher, by up to 0.75. Forms in five compositions were relaxed again in cells eight times as large, in r²SCAN at the lower cutoff and with no new search. Some bare vacancies then gave their electrons to the band, and fell by 0.4 to 1.5 eV (30% of r²SCAN's gap or more), so the small cell can hold forms that a film wouldn't. They were all three neutral ones whose filled level lay within 0.3 eV of the conduction edge, three of 13 from there to 0.7, and seven of nine at +1 within 0.6, but none of 13 deeper forms. With electrons kept at the defect, 39 levels moved by 0.05 eV (root mean square; 4% of that gap), and 81 formation energies by 0.06, but 20 others, in which more than five atoms move over 0.5 Å, by 0.18 (15%). Where the ionised vacancy barely stays at its site, how far it settles depends on the search. ", "lab_check": "Nothing that this method gives for defects in this film has been checked against measurements. Against six measured amorphous oxides with Sn or Mg, HSE06's gaps were on average 31% too narrow, and HISS's and DD-PBE0's 12 and 15% off (root mean squares). What follows is of the same method in oxides of In, Ga and Zn alone. We found no measured thermodynamic level or formation energy of this defect in an amorphous film, so those and their trends with composition are unchecked. In crystalline ZnO, each method makes the vacancy deep, with no stable +1 charge, as is observed. Its filled level's depth there was 32% (1.0 eV) less than its absorption peak's energy in HSE06, which misses our bar of 0.8 eV, and 9 to 11% less in DD-PBE0 and HISS. With no bar set, 53 neutral vacancies' filled levels in amorphous InGaZnO₄ were compared with the mean optical depths of states in two sorts of transistor, which were put down to vacancies only by comparison with DFT. On average HSE06's were 17 and 31% too shallow, DD-PBE0's 36 and 13% too deep, and HISS's within 15%. HSE06's gap of amorphous InGaZnO₄ is 21% under measured ones, and DD-PBE0's and HISS's are 8 to 9% over.", "cell": {"atoms": "In30 W10 Zn20 O95", "side_Å": 12.55, "film's_density_g/cm³": 6.67}, "site": "cell 6, site 151 (In2WZn), an O that was chosen at random, apart from its cell's others", "that_O_in_the_perfect_film": {"its_metals_(and_how_many_O_each_has)": "Zn at 2.01 Å (4 O), In at 2.16 Å (5 O), W at 2.22 Å (6 O), In at 2.49 Å (6 O)", "Bader_charge_e": -1.29, "electron's_potential_energy_over_the_mean_at_O_eV": 0.02, "atoms_within_3.5_Å_xyz": "O 0.00 0.00 0.00; Zn -1.88 -0.49 -0.51; In 1.00 -1.91 -0.13; W -0.62 1.50 1.52; In 0.68 1.83 -1.55; O -2.14 1.29 0.55; O 1.04 0.73 2.33; O 0.73 2.53 0.54; O -0.26 -2.43 -1.74; O 2.68 1.18 -1.06; In 2.73 1.17 1.11; O 0.82 0.31 -3.07; O -1.36 0.49 2.93; O 2.85 -1.19 1.17; O -1.32 2.29 -1.98; O -2.70 -1.84 0.63; O -2.32 -0.51 -2.37"}, "cell's_gap_eV": {"r²SCAN": 1.95, "HSE06": 3.04, "DD-PBE0": 3.79, "HISS": 3.93, "HSE06, relaxed": 3.1}, "calculated_static_permittivity_in_the_correction": 18.7, "charges": [{"charge": "+2", "starting_structures": "23, of which 23 went to another place or bonding", "has_settled_at_another_O_site": {"its_metals_(and_how_many_O_each_has)": "W at 1.89 Å (6 O), Zn at 2.10 Å (5 O), In at 2.33 Å (5 O)", "Bader_charge_e": -1.21, "electron's_potential_energy_over_the_mean_at_O_eV": 0.29}, "from_the_chosen_site_Å": 5.19, "film's_change": {"furthest_move": "O by 2.89 Å", "move_over_0.5_Å": "2 O and 1 In", "bonds_broken": "1 In–O, 1 W–O and 1 Zn–O", "bonds_made": "1 In–O, 1 W–O and 1 Zn–O"}, "atoms_within_3.5_Å_xyz": "Zn 0.70 1.92 0.83; O -0.76 -2.03 0.52; W 0.06 -1.21 1.87; O 1.02 0.39 2.01; O 1.25 1.67 -1.06; O -1.55 -0.31 2.29; In -0.04 0.91 -2.63; O 1.73 -1.94 1.10; O -1.39 -0.58 -2.40; O 1.70 -0.52 -2.53; O -0.97 2.47 1.67; In 1.83 -2.26 -1.27; Zn -2.79 0.32 -1.51; O -3.17 -0.83 0.04; O -2.71 2.06 -0.39; In -2.81 1.20 1.55", "formation_energy_eV": {"r²SCAN": 3.08, "HSE06": 3.29, "DD-PBE0": 3.99, "HISS": 4.29, "HSE06, relaxed": 3.35}, "of_which_the_images'_correction_in_r²SCAN_eV": 0.29, "a_lower_form_one_hop_away": {"hop": "the vacancy moves", "barrier_in_r²SCAN_eV": 0.31, "formation_energy_eV": {"r²SCAN": 2.99, "HSE06": 3.15, "DD-PBE0": 3.85, "HISS": 4.11, "HSE06, relaxed": 3.2}}}, {"charge": "+1", "starting_structures": "3", "trapped_electrons": {"of_the_highest_filled_level": "In with 4 O has 30% (and gains 0.41 e)"}, "has_settled_at_another_O_site": {"its_metals_(and_how_many_O_each_has)": "Zn at 1.98 Å (5 O), W at 2.09 Å (6 O), In at 2.11 Å (5 O)", "Bader_charge_e": -1.3, "electron's_potential_energy_over_the_mean_at_O_eV": 0.8}, "from_the_chosen_site_Å": 3.0, "film's_change": {"furthest_move": "O by 3.12 Å", "move_over_0.5_Å": "3 O and 1 In", "bonds_broken": "2 In–O, 1 W–O and 2 Zn–O", "bonds_made": "2 In–O, 1 W–O and 1 Zn–O"}, "trapped_electrons'_Kohn–Sham_level_eV": {"r²SCAN": -0.41, "HSE06": -0.83, "DD-PBE0": -1.51, "HISS": -1.18, "HSE06, relaxed": -1.22}, "formation_energy_eV": {"r²SCAN": 3.16, "HSE06": 3.15, "DD-PBE0": 3.52, "HISS": 3.87, "HSE06, relaxed": 3.19}, "of_which_the_images'_correction_in_r²SCAN_eV": 0.08}, {"charge": "0", "starting_structures": "34, of which 9 went to another place or bonding", "trapped_electrons": {"of_the_highest_filled_level": "In with 3 O has 26% (and gains 0.84 e), Zn with 3 O has 16% (and gains 0.33 e)", "closest_of_those_metals": "In–Zn at 2.63 Å, against 3.24 in the perfect film"}, "film's_change": {"furthest_move": "O by 1.10 Å", "move_over_0.5_Å": "4 O and 1 Zn", "bonds_broken": "1 In–O and 7 Zn–O", "bonds_made": "3 In–O and 3 Zn–O"}, "atoms_within_3.5_Å_xyz": "Zn -1.66 -0.79 -0.42; O -1.74 0.99 0.52; In 0.63 -2.06 -0.23; O 0.93 0.67 2.19; W -0.65 1.70 1.71; O 0.64 2.51 0.52; In 0.67 1.96 -1.66; O 2.59 1.22 -1.02; O 0.84 0.34 -3.03; O -2.12 -0.47 -2.31; In 2.76 1.19 1.12; O -1.34 2.21 -2.07; Zn 2.52 -0.38 -2.26; O 3.03 -1.01 1.32", "trapped_electrons'_Kohn–Sham_level_eV": {"r²SCAN": -1.51, "HSE06": -2.17, "DD-PBE0": -2.89, "HISS": -2.73}, "formation_energy_eV": {"r²SCAN": 3.01, "HSE06": 2.65, "DD-PBE0": 2.65, "HISS": 2.86}}], "level_(+2/0)_from_the_conduction_edge_eV": {"r²SCAN": -0.03, "HSE06": -0.32, "DD-PBE0": -0.67, "HISS": -0.72}, "that_level_with_the_lower_forms_one_hop_away_eV": {"r²SCAN": 0.01, "HSE06": -0.25, "DD-PBE0": -0.6, "HISS": -0.62}, "stable_charge_at_the_conduction_edge,_before_any_hop": {"r²SCAN": "0", "HSE06": "0", "DD-PBE0": "0", "HISS": "0"}, "those_methods_agree_on_it": true, "notes": ["At charge +1, in r²SCAN, the highest filled level lies over the conduction edge or within 0.6 eV of it, so in a larger cell the band may take its electrons.", "At charge 0, relaxing in HSE06 led to another structure, with a move of 0.7 Å, so that has no value.", "At charge 0, the film doesn't go back once the defect is undone, but in r²SCAN stays 0.06 eV over where it began.", "In r²SCAN, the other charge is the stable one after that hop."], "note_on_the_runs": "A run of rough relaxations has up to four, with the time of all and the steps of the longest.", "run_times": ["rough r²SCAN relaxations of a search, in our DFT code, 30 runs (154 to 155 atoms): 130 to 1,764 s each on 4 vCPUs (AMD EPYC, AMD EPYC 9755, Intel Xeon).", "relaxations with a learned potential, and not DFT (154 atoms): 7 s on one shared H100.", "r²SCAN relaxation and single point, in our DFT code, 5 runs (154 to 155 atoms): 209 to 617 s each on 8 vCPUs (AMD EPYC, Intel Xeon).", "single points in HSE06, DD-PBE0, HISS, with the search for lower states, in our DFT code, 4 runs (154 to 155 atoms): 47 to 143 s each on one H100.", "HSE06 relaxation and single point, in our DFT code, 4 runs (154 to 155 atoms): 22 to 55 s each on one H100.", "the molecule O₂ in each method, in our DFT code (2 atoms): 59 s on one H200.", "r²SCAN force constants by finite differences, in our DFT code (155 atoms): 140 s on 8 vCPUs (AMD EPYC).", "single points in r²SCAN, HSE06, DD-PBE0, HISS, with the search for lower states, in our DFT code (155 atoms): 126 s on one H100.", "single points in HSE06, with the search for lower states, in our DFT code (155 atoms): 41 s on one H100."]}